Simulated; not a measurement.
{"formula": "TiTe", "space_group": "I4_1md", "property": "plasma frequency and Fermi velocity", "method": {"name": "r²SCAN", "program": "The DFT code and BoltzTraP2 26.3.1", "known_error": "In our tests on 28 metals, its plasma frequencies missed the measured ones by 13% in the median and were mostly too high, most of all in the magnets Fe and FeSn, at 1.7 and 2.6 times the measured."}, "notes": ["BoltzTraP2 interpolated the bands from 4350 irreducible k-points. The sums over the Fermi surface are at 300 K, without spin–orbit coupling. The plasma frequency is Drude's, unscreened. All electrons are taken to have one mean free path λ, which isn't calculated. Correlations that make electrons heavier are left out."], "caution": "Some of these results are doubtful; see the notes after them.", "structure": {"cell": {"a": 3.655, "c": 12.702}, "sites": [["Ti", "4a", 0, 0, 0], ["Te", "4a", 0, 0, 0.4161]], "relaxed_in": "r²SCAN", "starting_structure": "a calculated one from the Alexandria database"}, "values": {"plasma_frequency_eV": 0.81, "rms_fermi_velocity_1e5_m_per_s": 2.22, "resistivity_times_mean_free_path_1e-16_ohm_m2": 183, "lowest_plasma_frequency_eV": 0.58, "highest_plasma_frequency_eV": 0.91, "resistivity_times_mean_free_path_along_best_axis_1e-16_ohm_m2": 151, "resistivity_times_mean_free_path_along_worst_axis_1e-16_ohm_m2": 322}, "ground_state": {"method": "r²SCAN", "program": "dft", "energy_above_hull_meV_per_atom": 114, "magnetic_order": "none"}, "notes_on_the_results": {"notes": ["The plasma frequency is 0.91 eV in the ab plane and 0.58 along c, with a root mean square of 0.81. On their own k-mesh, these sums have 0.11 states per eV and atom at the Fermi level.", "The resistivity times λ is 151 × 10⁻¹⁶ Ω m² in the ab plane and 322 along c, with a harmonic mean of 183.", "In this method it has few carriers, whose number rests on a slight overlap of the bands, so these figures are only rough.", "The remaining notes are on the crystal's structure and ground state.", "Another structure of this formula, one built by analogy with a form of ZrTe, in space group Pnma, lies 72 meV per atom below the crystal.", "The ground state's bands, in r²SCAN, touch or overlap only slightly, and that functional can close a real gap."]}, "run_times": {"this_property": ["r²SCAN single point with band energies, 7 runs (4 atoms, 512 k-points): from 11 s (bands at 100 k-points) to 24 s (bands at 320 k-points) on 4 vCPUs (AMD EPYC), summing to 2.1 min.", "r²SCAN single point with band energies, 3 runs (4 atoms, 512 k-points): from 14 s (bands at 1,470 k-points) to 20 s (bands at 2,175 k-points) on 16 vCPUs (AMD EPYC), summing to 51 s.", "BoltzTraP2, band interpolation and Boltzmann transport, 4 runs (4 atoms, 3 bands): from 3 s (100 irreducible k-points) to 13 s (1,470 irreducible k-points) on 4 vCPUs (Intel Xeon), summing to 23 s.", "BoltzTraP2, band interpolation and Boltzmann transport (4 atoms, 3 bands, 4,350 irreducible k-points): 1.9 min on 32 vCPUs (AMD EPYC).", "Together these used 84 vCPU-minutes."]}}